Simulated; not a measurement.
{"formula": "MnSn3Br8", "space_group": "R-3m", "property": "relaxed structure and formation energy", "method": {"name": "r²SCAN+U+rVV10 (U = 1.7 eV on Mn)", "program": "our DFT code", "known_error": "On oxides and halides with a U in our tests, it missed measured formation enthalpies by 0.03 eV per atom and volumes by 2% on average. Its competing phases and elements may have used any of our builds. Put on one zero, their energies agreed within 0.13 meV per atom in nine of ten, but about one magnetic run in fifty ended in another state."}, "notes": ["A learned potential took the relaxation's first steps, and DFT finished it. No distortion of lower symmetry was looked for, except any that an order of spins or orbitals brings, so the crystal may be unstable against one.", "The values with spin–orbit coupling rest on a further run, with no atom moved and the spins started along c. All the others leave it out. In our tests on six compounds, our DFT code and VASP differed by 0.01 eV per atom on average in the coupling's effect on the formation energy.", "The hull is built from a list of measured and predicted phases of these elements, in the same method. Most of those were relaxed by a learned potential and then loosely by DFT, which in a few left the potential's cell as it was.", "The energies of the metals with a U, and of O₂, F₂ and Cl₂, each have a shift that is fitted to measured formation enthalpies.", "A label such as Br1 counts that element's sites, in the structure's order.", "Our list of phases has no other structure of this formula, so none was compared.", "Its gap is called direct or indirect in the zone of the magnetic cell, which is twice as large as the crystal's primitive cell and folds its bands.", "In our tests on five chlorides and bromides, the gap in r²SCAN with a U was up to 1.5 eV too narrow.", "r²SCAN+U+rVV10 can choose the wrong magnetic order, or give one to a crystal that really has none."], "structure": {"cell": {"a": 8.438, "c": 18.927}, "sites": [["Mn", "3a", 0, 0, 0], ["Sn", "9e", 0.5, 0, 0], ["Br", "6c", 0, 0, 0.2441], ["Br", "18h", 0.1525, 0.8475, 0.0831]], "relaxed_in": "r²SCAN+U+rVV10 (U = 1.7 eV on Mn)", "before_relaxation": {"source": "a calculated one from the Alexandria database", "space_group": "R-3m", "cell": {"a": 8.563, "c": 20.702}, "sites": [["Mn", "3a", 0, 0, 0], ["Sn", "9e", 0.5, 0, 0], ["Br", "6c", 0, 0, 0.2509], ["Br", "18h", 0.1503, 0.8497, 0.0751]]}}, "values": {"formation_energy_eV_per_atom": -0.89, "energy_above_hull_meV_per_atom": 49, "band_gap_eV": 2.52, "gap_is_direct": false, "least_direct_gap_eV": 2.57, "density_g_per_cm3": 4.48, "volume_Å3_per_atom": 32.42, "magnetic_order": "antiferromagnetic", "kind_of_order_is_decided_in_this_method": true, "net_moment_μB_per_formula_unit": 0.0, "formation_energy_with_spin_orbit_eV_per_atom": -0.88, "band_gap_with_spin_orbit_eV": 2.47, "dimensions_of_bonding": 2, "is_polar": false, "nearest_neighbours_Å": {"Mn–Br": 2.73, "Sn–Br": 2.96}, "neighbours": {"Mn": "6 Br at 2.73 Å [MnBr₆ octahedron]", "Sn": "6 Br (2 at 2.96 and 4 at 2.99 Å) [SnBr₆ octahedron, angles 80 to 100°]", "Br1": "3 Sn at 2.96 Å", "Br2": "1 Mn at 2.73 Å and 2 Sn at 2.99 Å"}, "lowest_mixture_of_other_formulas": [{"formula": "SnBr2", "space_group": "Pnma", "share_of_atoms": 0.75, "formation_energy_eV_per_atom": -0.832, "structure_is_from": "the Materials Project"}, {"formula": "MnBr2", "space_group": "P-3m1", "share_of_atoms": 0.25, "formation_energy_eV_per_atom": -1.259, "structure_is_from": "the Materials Project"}], "energy_above_that_mixture_meV_per_atom": 49}, "notes_on_the_results": {"notes": ["Through its 6 Br, Mn shares edges with 6 Sn. Through its 6 Br, Sn shares edges with 2 Mn and 4 Sn.", "The strongest bonds, judged by their lengths, form layers, and the shortest contact between those is Br–Br at 3.77 Å.", "The formation energy is relative to Mn's fitted energy, grey Sn and solid Br₂.", "The spins lie 8.0 Å or more apart and hardly couple, so they would be paramagnetic at all but the lowest temperatures.", "Occupations of the d shells' natural orbitals, out of 1 for each spin, with U = 1.7 eV on Mn: Mn, majority 1.00 × 5 and minority 0.09 × 2, 0.03 × 2, 0.02."]}, "run_times": {"relaxation_and_ground_state": ["The learned potential PET-OMat, first guess at the structure, which DFT may not use (12 atoms): 9 s on 4 vCPUs (AMD EPYC).", "Our DFT code, r²SCAN+U+rVV10 single point, 4 runs (12 atoms, spin-polarised): from 12 s (3×3×3 k-mesh) to 15 s (32 k-points, light settings) on 4 vCPUs (Intel Xeon), summing to 53 s.", "Our DFT code, r²SCAN+U+rVV10 single point, 5 runs (24 atoms, spin-polarised, light settings): from 7 s (16 k-points) to 23 s (32 k-points) on 16 vCPUs (Intel Xeon), summing to 63 s.", "Our DFT code, r²SCAN+U+rVV10 relaxation, 5 runs (spin-polarised): from 7 s (12 atoms, 3×3×3 k-mesh, 2 steps) to 21 s (24 atoms, 64 k-points, 2 steps) on 16 vCPUs (Intel Xeon), summing to 68 s.", "Our DFT code, r²SCAN+U+rVV10 single point with band energies, 3 runs (24 atoms, spin-polarised): from 18 s (12 k-points, bands at 11 k-points) to 73 s (64 k-points, bands at 55 k-points) on 16 vCPUs (Intel Xeon), summing to 2.2 min.", "Our DFT code, r²SCAN+U+rVV10+SOC single point with band energies (24 atoms, 12 k-points, bands at 11 k-points): 86 s on 16 vCPUs (Intel Xeon).", "Together these used 97 vCPU-minutes."]}}